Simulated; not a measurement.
{"formula": "LaAg2Al5", "space_group": "Immm", "property": "orbital make-up of the electronic states", "method": {"name": "r²SCAN, with Löwdin's projections of the states", "program": "our DFT code", "known_error": "In our tests on 61 crystals, our DFT code and VASP agreed within 0.05 eV on a centre and 1 point on a share nine times in ten, but another choice of orbitals often changes a share by 10 to 60% of itself, and typically moves a centre by 0.1 eV, or by 0.3 for an early metal's d and 0.7 for a metal's p."}, "notes": ["Our DFT code projects the states on free atoms' orbitals, made orthogonal by Löwdin's method, and our own script averages over energy, so counts and shares are approximate.", "A shell's centre is the mean energy of the middle 80% of its filled states, over all its element's atoms, and its marks are the means around their 10% and 90% points. Its count includes its share of the bonds, so a formally empty shell has one too.", "Energies are from the Fermi level, and states are counted down to −12 eV, or −17 for La 5d and Al 3p. A shell may have gaps between its marks, so its centre is a mean and needn't be a level. Weight in a distant band can pull a mark far out, and the centre too.", "Densities of states are of both spins, and are converged to about 5%, except beside narrow peaks and in dips. Those at the Fermi level are averaged over about 0.1 eV, so beside a steep edge they take in its tail.", "The rest of the states lies in shells that aren't named, such as most elements' outer s, or in no orbital, as between the atoms. Most metals' empty p shells aren't projected on, so their neighbours' counts and shares take in part of that weight.", "The d shell of La is wide enough to take in part of the neighbours' states, so its weight in the filled states and at the Fermi level can be too high.", "The f shell of La is empty in the free atom, so its count is mixed in from other states, and its weight in the filled states and at the Fermi level depends much on the projection."], "values": {"filled_shells": {"La 5d": {"electrons_per_atom": 2.2, "centre_eV": -2.42, "lower_mark_eV": -6.3, "upper_mark_eV": -0.4}, "La 4f": {"electrons_per_atom": 0.2, "centre_eV": -1.45, "lower_mark_eV": -5.0, "upper_mark_eV": -0.1}, "Ag 4d": {"electrons_per_atom": 9.7, "centre_eV": -6.37, "lower_mark_eV": -7.0, "upper_mark_eV": -5.1}, "Al 3p": {"electrons_per_atom": 2.2, "centre_eV": -3.65, "lower_mark_eV": -7.8, "upper_mark_eV": -0.9}}, "states_at_the_fermi_level_per_eV_per_atom": 0.33, "mean_states_per_eV_per_atom_in_ranges_from_the_fermi_level": {"−1.5 to 0 eV": 0.32, "−0.3 to 0 eV": 0.33, "0 to 0.3 eV": 0.25, "0 to 1.5 eV": 0.47}, "shares_at_the_fermi_level_percent": {"Al 3p": 42, "La 5d": 24, "La 4f": 5, "Ag 4d": 5, "the rest": 24}, "states_at_the_fermi_level_per_eV_per_atom_of_its_element": {"La 5d": 0.63, "La 4f": 0.13, "Ag 4d": 0.062, "Al 3p": 0.22}}, "structure": {"cell": {"a": 4.178, "b": 7.364, "c": 10.163}, "sites": [["La", "2a", 0, 0, 0], ["Ag", "4j", 0.5, 0, 0.2502], ["Al", "2d", 0.5, 0, 0.5], ["Al", "8l", 0, 0.1854, 0.3601]], "relaxed_in": "r²SCAN", "starting_structure": "a calculated one from the Alexandria database"}, "ground_state": {"method": "r²SCAN", "program": "our DFT code", "energy_above_hull_meV_per_atom": 35, "magnetic_order": "none"}, "notes_on_the_results": {"notes": ["Within 1.5 eV of the Fermi level the density of states, per eV and atom and averaged over about 0.1 eV, is highest (0.84) at +1.30 eV. Within 1.5 eV of the Fermi level it is lowest (0.20) at +0.30 eV."]}, "run_times": {"this_property": ["Our DFT code, r²SCAN single point with density of states (8 atoms, 10×10×10 k-mesh, 18×18×18 k-mesh for the density of states): 33 s on 16 vCPUs (AMD EPYC)."]}}